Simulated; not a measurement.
{"formula": "MgSiF6", "space_group": "R-3", "property": "orbital make-up of the electronic states", "method": {"name": "r²SCAN, with Löwdin's projections of the states", "program": "our DFT code", "known_error": "In our tests on 61 crystals, our DFT code and VASP agreed within 0.05 eV on a centre and 1 point on a share nine times in ten, but another choice of orbitals often changes a share by 10 to 60% of itself, and typically moves a centre by 0.1 eV, or by 0.3 for an early metal's d and 0.7 for a metal's p."}, "notes": ["Our DFT code projects the states on free atoms' orbitals, made orthogonal by Löwdin's method, and our own script averages over energy, so counts and shares are approximate.", "A shell's centre is the mean energy of the middle 80% of its filled states, over all its element's atoms, and its marks are the means around their 10% and 90% points. Its count includes its share of the bonds, so a formally empty shell has one too.", "What a shell has below the lowest energy that is counted, as in the 2s bands of N, O and F, is left out, so its count can be short.", "Energies are from the valence-band top, and states are counted down to −12 eV. A shell may have gaps between its marks, so its centre is a mean and needn't be a level. Weight in a distant band can pull a mark far out, and the centre too.", "The shares of the highest filled and the lowest empty state are means over any states that are degenerate with them. Those within 0.3 eV can differ, since a flatter band nearby can outweigh that state.", "The remaining notes are on the crystal's structure and ground state.", "The gap of a halide in r²SCAN is typically 25 to 35% too narrow, by our tests."], "caution": "Some of these results are doubtful; see the notes after them.", "values": {"filled_shells": {"Si 3p": {"electrons_per_atom": 0.6, "centre_eV": -4.25, "lower_mark_eV": -4.8, "upper_mark_eV": -2.5}, "F 2p": {"electrons_per_atom": 5.7, "centre_eV": -1.93, "lower_mark_eV": -4.7, "upper_mark_eV": -0.2}}, "shares_within_0.3_eV_of_the_valence_band_top_percent": {"F 2p": 100}, "shares_within_0.3_eV_of_the_conduction_band_bottom_percent": {"F 2p": 2, "Si 3p": 1, "the rest": 97}, "shares_of_the_highest_filled_state_percent": {"F 2p": 100}, "shares_of_the_lowest_empty_state_percent": {"F 2p": 1, "the rest": 99}}, "structure": {"cell": {"a": 4.945, "c": 12.714}, "sites": [["Mg", "3a", 0, 0, 0], ["Si", "3b", 0, 0, 0.5], ["F", "18f", 0.0287, 0.4235, 0.2434]], "relaxed_in": "r²SCAN", "starting_structure": "a calculated one, made by putting other elements into a structure from the Materials Project or the Crystallography Open Database and relaxing it with the learned potential PET-OMat"}, "ground_state": {"method": "r²SCAN", "program": "our DFT code", "energy_above_hull_meV_per_atom": 0, "magnetic_order": "none"}, "notes_on_the_results": {"notes": ["The rest of the states lies in shells that aren't named, such as most elements' outer s, or in no orbital, as between the atoms. At the conduction-band bottom it is so large that the named shells are a poor description. Most metals' empty p shells aren't projected on, so their neighbours' counts and shares take in part of that weight."]}, "run_times": {"this_property": ["Our DFT code, r²SCAN single point with density of states (8 atoms, 6×6×6 k-mesh, 14×14×14 k-mesh for the density of states): 6 s on 16 vCPUs (AMD EPYC)."]}}